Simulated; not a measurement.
{"formula": "K2SrCd2S4", "space_group": "C2/m", "property": "effective masses", "method": {"name": "r²SCAN+rVV10 without spin–orbit coupling or phonons, as the bare bands' conductivity masses, averaged over each edge's carriers at 300 K", "program": "The DFT code and BoltzTraP2 26.3.1", "known_error": "In our tests against HSE06 with spin–orbit coupling, r²SCAN's mean masses were 8% off for the electrons of 12 semiconductors and 13% off for the holes of nine, which were mostly too light."}, "notes": ["A carrier's mass is the harmonic mean over directions.", "The distance to the next band is the least at one k-point, among the states within 0.1 eV of the edge.", "Coordinates of k are in the reciprocal axes of the conventional cell.", "The remaining notes are on the crystal's structure and ground state.", "The gap in r²SCAN+rVV10 is typically 20 to 30% too narrow, by our tests."], "structure": {"cell": {"a": 15.935, "b": 4.193, "c": 7.743, "beta": 110.49}, "sites": [["K", "4i", 0.121, 0, 0.5434], ["Sr", "2a", 0, 0, 0], ["Cd", "4i", 0.3287, 0, 0.0186], ["S", "4i", 0.2104, 0, 0.1913], ["S", "4i", 0.4807, 0, 0.2504]], "relaxed_in": "r²SCAN+rVV10", "starting_structure": "a calculated one from the Alexandria database"}, "values": {"electron_mass_mₑ": 0.32, "electron_masses_by_direction_mₑ": {"along b": 0.27, "at 5° from a": 0.31, "at 5° from the normal to the ab plane": 0.38}, "electron_density_of_states_mass_mₑ": 0.31, "effective_density_of_conduction_states_at_300_K_per_cm3": 4.3e+18, "conduction_bottom_at": "Γ", "distance_to_the_next_conduction_band_eV": 1.19, "hole_mass_mₑ": 1.2, "hole_masses_by_direction_mₑ": {"along c": 0.46, "along b": 3.5, "normal to the bc plane": 37}, "hole_density_of_states_mass_mₑ": 3.8, "effective_density_of_valence_states_at_300_K_per_cm3": 1.9e+20, "valence_top_at": "near k = (0, 0.13, 0)", "distance_to_the_next_valence_band_eV": 0.14}, "ground_state": {"method": "r²SCAN+rVV10", "program": "dft", "energy_above_hull_meV_per_atom": 32, "magnetic_order": "none"}, "run_times": {"this_property": ["r²SCAN+rVV10 single point with band energies, 5 runs (9 atoms, 48 k-points): from 9 s (bands at 69 k-points) to 18 s (bands at 320 k-points) on 16 vCPUs (Intel Xeon), summing to 60 s.", "r²SCAN+rVV10 single point with band energies (9 atoms, 48 k-points, bands at 1 k-point): 14 s on 4 vCPUs (Intel Xeon).", "BoltzTraP2, band interpolation and Boltzmann transport (9 atoms, 3 bands, 564 irreducible k-points): 5 s on 4 vCPUs (AMD EPYC).", "Together these used 17 vCPU-minutes."]}}